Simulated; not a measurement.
{"material": "amorphous Ga₆₄In₃₆ oxide", "family": "amorphous oxide semiconductors", "design": {"base": "In", "second": "Ga", "second_percent": 64, "third": null, "third_percent": 0, "fourth": null, "fourth_percent": 0}, "nominal_atomic_percent": {"Ga": 25.6, "In": 14.4, "O": 60.0}, "method": "One cell of this glass, which learned potentials quenched from the melt and DFT then relaxed. One cell's values scatter about the glass's. Springs kept the hot anions from pairing. So fast a quench leaves more disorder than a real glass has, and the composition may really crystallise or unmix. VASP then calculated the cells in r²SCAN+rVV10 at one k-point, without spin. A cell counts as relaxed if no force is over 0.15 eV/Å. A learned potential proposes how the ions follow a strain or a field, and directions in which it slides are pinned. That can leave one cell's modulus a fifth too high. The moduli are Voigt's averages, an upper bound. Neighbours are counted within 1.32 times the cation's usual distance to its three nearest anions, and their means are over the cations. The mean bond length averages each kind of bond's median. The formation energy is from the elements' crystals and molecules, whose runs had their own cutoff and k-meshes, with no correction. The electrons' responses are plain r²SCAN's. ε∞ is from our DFT code, by perturbation theory on a 3×3×3 mesh, with the cells as VASP had relaxed them. The ions' part of κ is VASP's, with Born charges from a finite field at one k-point. The spectrum is VASP's, of independent electrons on a 3×3×3 mesh, with the empty bands raised by HSE06's shift. Tauc's line is fitted where α is 30,000 to 200,000 per cm, and no gap is given where it ends well below the cells' lowest transitions. The index is at 633 nm, from our DFT code's ε∞, with that spectrum's dispersion.", "check_against_measurements": {"summary": "Against measurements on dense films and bulk glasses of oxides and oxynitrides, this method's mean error, and its root-mean-square error in a change, were: density 1% low and 5% (45 cases); Young's modulus 18% low and 21% (29 cases); index 1% high and 3% (34 cases); dielectric constant κ 3% low and 37% (76 cases); Tauc gap 13% low and 23% (31 cases, and 1 with no value). Over amorphous materials of all sorts, they were 1% high and 2% for 50 bond lengths, and 1% high and 13% for 53 coordination numbers. No formation energy or thermal conductivity was compared. Those cases had ε∞ from VASP's finite field at one k-point, so the index and κ with our DFT code's ε∞ haven't been compared with measurements.", "properties": {"density": {"bar": "met", "least_change_taken_as_resolved": "12%"}, "Young's modulus": {"bar": "missed, with an error in a change of 21% (23% among films), against a bar of 11% and 64% for predicting no change", "least_change_taken_as_resolved": "26%"}, "refractive index": {"bar": "missed, with an error in a change of 4.1% among films, against a bar of 3.5% and 19% for predicting no change", "least_change_taken_as_resolved": "7%"}, "dielectric constant κ": {"bar": "missed, with an error in a change of 37% (45% among films), against a bar of 15% and 90% for predicting no change", "least_change_taken_as_resolved": "57%"}, "mean bond length": {"bar": "missed, with an error in a change of 2.7% among films, against a bar of 2% and 22% for predicting no change", "least_change_taken_as_resolved": "4%"}, "mean coordination number": {"bar": "missed, with an error in a change of 13% (15% among films), against a bar of 10% and 69% for predicting no change", "least_change_taken_as_resolved": "17%"}}}, "atoms_in_the_cell": {"Ga": 26, "In": 14, "O": 60}, "density_g_per_cm3": 5.707, "youngs_modulus_gpa": 107.671, "mean_coordination": 4.85, "mean_bond_length_angstrom": 1.975, "formation_energy_ev_per_atom": -1.918, "static_dielectric_constant": 14.302, "refractive_index": 1.997, "bulk_modulus_gpa": 102.121, "shear_modulus_gpa": 40.653, "electronic_dielectric_constant": 3.829, "hse06_gap_between_levels_at_gamma_ev": 2.816, "failures": [], "structure_from_the_learned_potential": {"cubic_cell_side_angstrom": 10.877, "positions_angstrom": {"Ga": [[6.522, 7.479, 10.602], [2.575, 4.203, 9.718], [9.746, 10.611, 1.941], [8.29, 5.069, 6.865], [3.245, 5.324, 6.437], [8.62, 5.244, 3.606], [9.583, 8.089, 3.689], [9.203, 10.354, 5.988], [5.865, 4.321, 5.14], [10.357, 3.674, 8.647], [1.986, 6.014, 1.577], [0.099, 5.695, 5.78], [1.688, 9.259, 2.822], [1.57, 1.525, 9.713], [6.426, 6.845, 2.825], [0.442, 1.377, 4.088], [4.197, 8.369, 1.545], [5.087, 1.538, 4.259], [8.271, 4.785, 0.249], [6.75, 9.743, 2.714], [7.327, 2.56, 9.113], [4.471, 1.726, 9.449], [8.909, 8.103, 8.387], [0.835, 6.608, 8.614], [3.729, 6.79, 9.509], [2.725, 1.06, 6.641]], "In": [[9.954, 7.552, 0.649], [9.918, 0.053, 9.467], [10.736, 3.473, 1.268], [4.649, 4.462, 1.119], [4.082, 0.929, 1.551], [8.313, 2.285, 5.837], [6.608, 10.398, 10.22], [5.821, 0.062, 7.134], [1.011, 9.022, 6.373], [2.452, 3.524, 4.03], [4.176, 8.759, 5.095], [7.253, 2.247, 1.567], [5.991, 7.075, 7.201], [2.88, 9.747, 9.445]], "O": [[3.576, 1.875, 3.278], [9.431, 9.685, 0.354], [4.089, 4.037, 5.361], [0.717, 7.093, 6.832], [8.701, 4.253, 2.027], [6.003, 0.501, 2.97], [8.125, 6.564, 0.027], [0.525, 2.994, 3.191], [5.834, 1.998, 8.204], [8.432, 3.258, 7.798], [1.699, 4.931, 5.464], [0.961, 4.832, 9.039], [3.221, 0.769, 10.551], [6.438, 5.031, 6.752], [5.505, 6.537, 1.258], [5.747, 3.324, 2.398], [6.701, 5.525, 4.013], [5.793, 1.174, 0.315], [10.865, 1.892, 8.669], [8.514, 9.778, 3.185], [5.808, 8.987, 6.328], [5.476, 8.405, 3.331], [3.379, 5.284, 8.256], [2.977, 4.728, 2.424], [2.211, 9.108, 4.631], [2.871, 1.955, 8.277], [10.288, 7.458, 9.431], [6.41, 2.559, 5.006], [8.713, 4.198, 5.167], [7.398, 8.682, 9.306], [10.014, 6.315, 4.354], [10.865, 8.425, 2.375], [9.895, 1.055, 5.232], [9.787, 9.674, 7.694], [4.897, 10.513, 8.921], [10.139, 9.036, 5.182], [1.514, 2.967, 0.014], [4.169, 6.882, 6.045], [8.27, 7.1, 2.718], [5.564, 6.678, 9.219], [9.625, 3.857, 10.348], [3.363, 9.953, 2.153], [1.74, 1.819, 5.333], [0.23, 5.752, 1.198], [6.353, 9.066, 0.989], [1.004, 10.631, 9.96], [2.32, 10.244, 7.328], [8.145, 6.971, 7.173], [4.351, 0.544, 5.708], [6.969, 3.597, 10.627], [8.04, 0.879, 9.526], [9.188, 1.489, 1.602], [4.11, 8.406, 10.595], [0.537, 0.004, 2.835], [7.667, 0.341, 6.324], [2.618, 7.602, 2.22], [3.042, 5.697, 0.001], [10.103, 5.0, 7.27], [2.259, 7.765, 8.908], [4.156, 3.379, 10.28]]}}, "structure_relaxed_by_dft": {"cubic_cell_side_angstrom": 10.842, "positions_angstrom": {"Ga": [[6.466, 7.461, 10.546], [2.565, 4.157, 9.692], [9.724, 10.556, 1.927], [8.269, 5.07, 6.855], [3.24, 5.303, 6.41], [8.604, 5.22, 3.594], [9.565, 8.06, 3.661], [9.169, 10.303, 5.939], [5.858, 4.298, 5.141], [10.315, 3.652, 8.616], [1.966, 5.984, 1.571], [0.103, 5.69, 5.755], [1.695, 9.243, 2.8], [1.56, 1.494, 9.69], [6.413, 6.824, 2.817], [0.446, 1.377, 4.06], [4.201, 8.336, 1.541], [5.071, 1.59, 4.215], [8.22, 4.778, 0.254], [6.728, 9.712, 2.716], [7.288, 2.58, 9.108], [4.464, 1.708, 9.414], [8.886, 8.086, 8.344], [0.827, 6.568, 8.58], [3.722, 6.742, 9.467], [2.73, 1.085, 6.62]], "In": [[9.894, 7.519, 0.639], [9.879, 0.049, 9.432], [10.671, 3.43, 1.261], [4.653, 4.438, 1.13], [4.06, 0.954, 1.537], [8.321, 2.278, 5.841], [6.609, 10.369, 10.193], [5.804, 0.082, 7.097], [1.011, 9.021, 6.384], [2.43, 3.517, 4.013], [4.149, 8.751, 5.073], [7.224, 2.23, 1.596], [5.984, 7.082, 7.164], [2.888, 9.705, 9.422]], "O": [[3.504, 1.84, 3.274], [9.337, 9.65, 0.336], [4.08, 3.987, 5.348], [0.776, 7.073, 6.795], [8.635, 4.212, 2.023], [6.002, 0.515, 2.96], [8.08, 6.554, 10.841], [0.504, 3.005, 3.178], [5.814, 2.022, 8.159], [8.412, 3.274, 7.793], [1.694, 4.904, 5.441], [0.942, 4.799, 9.049], [3.203, 0.743, 10.516], [6.414, 5.028, 6.748], [5.485, 6.498, 1.255], [5.68, 3.251, 2.444], [6.689, 5.5, 4.003], [5.778, 1.176, 0.313], [10.829, 1.865, 8.626], [8.494, 9.74, 3.205], [5.806, 8.981, 6.27], [5.446, 8.373, 3.324], [3.35, 5.247, 8.233], [2.992, 4.731, 2.44], [2.191, 9.1, 4.622], [2.855, 1.985, 8.261], [10.247, 7.425, 9.399], [6.434, 2.545, 4.997], [8.724, 4.192, 5.17], [7.339, 8.659, 9.22], [10.013, 6.295, 4.303], [10.826, 8.427, 2.324], [9.857, 1.034, 5.18], [9.785, 9.647, 7.659], [4.893, 10.49, 8.888], [10.125, 8.979, 5.165], [1.49, 2.927, 0.036], [4.158, 6.871, 6.021], [8.256, 7.069, 2.675], [5.557, 6.606, 9.161], [9.55, 3.808, 10.315], [3.374, 9.93, 2.131], [1.702, 1.841, 5.34], [0.198, 5.718, 1.203], [6.352, 9.035, 0.987], [0.987, 10.557, 9.949], [2.348, 10.224, 7.32], [8.136, 6.981, 7.091], [4.342, 0.581, 5.68], [6.885, 3.61, 10.629], [8.019, 0.906, 9.517], [9.164, 1.482, 1.619], [4.159, 8.36, 10.542], [0.561, 0.018, 2.793], [7.672, 0.352, 6.367], [2.601, 7.584, 2.2], [3.031, 5.665, 0.007], [10.088, 5.032, 7.278], [2.243, 7.742, 8.911], [4.136, 3.337, 10.287]]}}, "run_times": ["r²SCAN response to a field in our DFT code, 4 runs (100 atoms): 25 to 39 s each on one H100."]}